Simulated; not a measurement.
{"film": "amorphous In–Ga–Zn oxide (In:Ga:Zn = 1:3:2)", "defect": "one added H", "method": "Plane-wave PAW DFT in VASP 6.6.1, with the potentials In_d, Ga_d_GW, Zn, O and H, at 450 eV, in a periodic amorphous cell of about 72 metal atoms, made self-consistent at the one k-point (¼, ¼, ¼). Each run begins with a rough one in PBEsol, which in a charged cell gives a BRMIX warning, as it starts from neutral atoms. Every run is a single point at a structure that r²SCAN relaxed in our DFT code, in a cell that a learned potential had quenched. A defect's structure is a minimum from a search about one site. It needn't be the lowest there, nor its charge the stable one. The cell has one defect for about 100 O, and a uniform background cancels any charge. Its O are matched to the perfect film's by the least movement, which also names any vacant site, and a distance from the defect is from the nearest of that site and its H. The O K edge is the absorption of X-rays by one O's 1s electron, in the dipole approximation, as the mean of three polarisations. The cell is made self-consistent, without spin, with a whole 1s electron or half of one taken from that O and from the cell, in the meta-GGA r²SCAN or LAK. With that density held, the empty levels are found at four special k-points. A line's energy is its level, plus the cost in total energy of the whole hole in the same functional, plus one constant for each method, which puts crystalline ZnO's highest peak at 537.6 eV, the median of seven published spectra, which span 1.1 eV. Lines are Gaussians, 1 eV wide at half height, and there are no vibrations or excitations of a second electron. Everything is for 528 to 548 eV. The edge is where the cross-section first reaches 0.25 Mb, the mean energy is weighted by it, and a peak is a maximum that stands out by 3% of the highest. An initial-state shift is the depth of r²SCAN's 1s level with no hole, less the mean in the perfect cell. For that, the levels of the half of the atoms that lie furthest from the defect are aligned with the perfect cell's. The O is the hydroxyl's, or at a vacancy the one within 4 Å whose level the vacancy changes most, up or down. It's compared with the O at the same site of the perfect film. A film's spectrum would be the mean over all its O. The initial-state shifts aren't corrected for the charged defect's periodic images or background. In, Ga and Zn count as bonded to O within 2.65, 2.35 and 2.5 Å, and to H within 2.45, 2.2 and 2.25, and H to O within 1.3.", "film's_making": "The film is modelled by 8 cubic, periodic and stoichiometric cells of 168 atoms, with no surface and no hydrogen of their own. A learned potential cooled each from a melt, at 10 K/ps from 1,900 to 700 K, at no pressure. r²SCAN relaxed the cells to zero pressure, though a cube keeps a shear stress of about 1 GPa, and aged them: it put a vacancy (neutral, and +2) or a proton at each O, or a hydride beside each metal atom, relaxed, undid that and relaxed again, and kept any form that was over 0.04 eV lower with no O–O or metal–metal bond. A wider search can still find lower ones. A sputtered or ALD film isn't made so, and its structure may differ.", "known_errors": "At three sites in r²SCAN with a whole hole, a 3×3×3 mesh in place of the four k-points changed the cross-section by 1% on average, and moved the edge and peaks by at most 0.1 eV, though a faint peak can come or go. No larger cell was tried, and no second code has repeated a spectrum.", "lab_check": "Six measured peaks of crystalline β-Ga₂O₃, In₂O₃ and Mg(OH)₂ were compared with our nearest ones. On the scale that we had fixed beforehand, from the highest peaks of ZnO and MgO, r²SCAN's with a whole hole were 1.0 eV off on average, or 30% of the peaks' spacing, which misses our bar of 15%. That matched different peaks of MgO, so after seeing the spectra we set the scale here on ZnO alone. On it the miss is 0.5 eV (15%) with a whole hole in either functional, which is no fresh test. Half a hole does as well on the oxides, but gives no separate first peak in the hydroxide. The heights weren't checked, and we found no measured spectrum of a film like these or of a defect.", "series": "O K edges: added H atoms in amorphous In–Ga–Zn oxide (In:Ga:Zn = 1:3:2)", "cell": {"name": "cell 3, site 156", "atoms_with_no_defect": "In12 Ga36 Zn24 O96", "side_Å": 12.78, "film's_density_g/cm³": 5.48}, "charge": "+1", "hydrogen_is": "a hydroxyl", "atoms_within_4_Å_of_the_defect_or_described_below,_by_their_numbers_in_this_cell,_xyz_in_Å": "H 168: 0.00 0.00 0.00; O 120: -0.77 -0.01 -0.61; O 78: 1.36 0.01 1.56; O 164: 1.79 0.22 -1.42; Ga 32: -1.12 1.82 -0.85; Zn 53: -1.95 -1.38 0.15; O 156: -0.88 2.31 0.93; Zn 62: 0.40 -0.83 -2.54; O 116: -0.51 -2.52 0.89; Zn 61: 2.70 -0.51 0.10; O 148: 0.28 2.69 -1.64; Ga 39: 0.67 -1.06 2.98; O 153: 0.02 -2.62 -1.93; Ga 43: 2.03 2.09 -1.60; Ga 34: 0.61 -3.40 -0.37; Ga 19: 2.18 1.49 2.40; O 149: -3.42 0.95 0.69; Ga 13: -2.40 1.94 1.94; O 81: 2.63 2.83 -0.04; O 73: -2.64 2.35 -1.61; O 77: -0.93 -0.11 -3.80; O 101: -3.19 -2.01 -1.27; Ga 24: 0.27 3.83 1.03", "O": "atom 120", "is": "a hydroxyl's O", "neighbours_(and_how_many_O_each_metal_has)": "Ga at 1.88 Å (4 O), Zn at 1.97 Å (4 O), Zn at 2.39 Å (5 O); H at 0.981 Å", "from_the_defect_Å": 0.98, "in_the_perfect_film": "Ga at 1.78 Å (4 O), Zn at 1.87 Å (4 O), Zn at 1.96 Å (4 O)", "moved_from_there_Å": 0.44, "initial-state_shift_in_r²SCAN_eV": 1.29, "of_which_the_change_from_the_perfect_film_eV": 2.01, "absorption_in_the_perfect_film": {"cross-section_in_Mb_at_every_0.5_eV_from_528_eV": {"r²SCAN, whole hole": "0.00 0.00 0.00 0.00 0.00 0.01 0.03 0.09 0.19 0.36 0.56 0.71 0.82 0.82 0.71 0.71 0.79 0.95 1.06 0.98 0.81 0.71 0.71 0.67 0.60 0.56 0.61 0.67 0.61 0.47 0.37 0.34 0.28 0.23 0.22 0.27 0.34 0.35 0.34 0.35 0.36", "r²SCAN, half a hole": "0.00 0.00 0.00 0.00 0.01 0.02 0.06 0.11 0.19 0.31 0.41 0.54 0.68 0.76 0.74 0.72 0.78 0.96 1.09 1.07 0.97 0.96 0.98 0.88 0.76 0.75 0.84 0.90 0.78 0.61 0.54 0.45 0.34 0.28 0.31 0.38 0.40 0.39 0.39 0.40 0.41", "LAK, whole hole": "0.00 0.00 0.00 0.00 0.00 0.01 0.04 0.11 0.23 0.42 0.61 0.70 0.76 0.74 0.69 0.74 0.85 0.98 1.02 0.92 0.77 0.69 0.69 0.63 0.56 0.52 0.57 0.62 0.57 0.44 0.35 0.32 0.27 0.22 0.22 0.28 0.34 0.33 0.33 0.34 0.35"}, "peaks_in_eV_(and_Mb)": {"r²SCAN, whole hole": "534.2 (0.84), 537.0 (1.06), 541.5 (0.67)", "r²SCAN, half a hole": "534.6 (0.77), 537.1 (1.10), 538.8 (0.99), 541.4 (0.91)", "LAK, whole hole": "534.2 (0.76), 536.9 (1.02), 541.5 (0.62)"}, "edge_eV": {"r²SCAN, whole hole": 532.2, "r²SCAN, half a hole": 532.25, "LAK, whole hole": 532.06}, "mean_energy_eV": {"r²SCAN, whole hole": 538.72, "r²SCAN, half a hole": 539.2, "LAK, whole hole": 538.63}}, "absorption_with_the_defect": {"cross-section_in_Mb_at_every_0.5_eV_from_528_eV": {"r²SCAN, whole hole": "0.00 0.00 0.00 0.00 0.00 0.00 0.00 0.00 0.00 0.00 0.01 0.05 0.14 0.30 0.57 0.84 0.95 1.24 1.70 1.83 1.54 1.21 1.07 0.95 0.76 0.60 0.52 0.48 0.46 0.45 0.48 0.54 0.54 0.43 0.35 0.34 0.34 0.31 0.28 0.27 0.29", "r²SCAN, half a hole": "0.00 0.00 0.00 0.00 0.00 0.00 0.00 0.00 0.00 0.00 0.02 0.06 0.13 0.24 0.39 0.51 0.65 0.80 0.82 0.92 1.17 1.50 1.82 1.73 1.34 1.07 0.92 0.79 0.67 0.61 0.65 0.72 0.66 0.54 0.49 0.48 0.43 0.38 0.36 0.36 0.38", "LAK, whole hole": "0.00 0.00 0.00 0.00 0.00 0.00 0.00 0.00 0.00 0.00 0.02 0.06 0.15 0.31 0.58 0.85 0.95 1.28 1.77 1.82 1.48 1.16 0.97 0.87 0.73 0.59 0.51 0.47 0.45 0.44 0.46 0.52 0.54 0.44 0.34 0.32 0.32 0.30 0.28 0.27 0.29"}, "peaks_in_eV_(and_Mb)": {"r²SCAN, whole hole": "537.4 (1.85), 543.7 (0.56)", "r²SCAN, half a hole": "539.1 (1.85), 543.5 (0.72)", "LAK, whole hole": "537.3 (1.86), 543.8 (0.55)"}, "edge_eV": {"r²SCAN, whole hole": 534.36, "r²SCAN, half a hole": 534.55, "LAK, whole hole": 534.34}, "mean_energy_eV": {"r²SCAN, whole hole": 539.5, "r²SCAN, half a hole": 540.36, "LAK, whole hole": 539.45}}, "change_from_the_perfect_film_eV": {"edge": {"r²SCAN, whole hole": 2.15, "r²SCAN, half a hole": 2.29, "LAK, whole hole": 2.28}, "mean energy": {"r²SCAN, whole hole": 0.78, "r²SCAN, half a hole": 1.16, "LAK, whole hole": 0.82}}, "run_times": ["r²SCAN ground state, with core levels and field gradients, in VASP, 2 runs (168 to 169 atoms): 658 to 757 s each on 16 vCPUs (AMD EPYC).", "r²SCAN single point with a core hole, and its absorption at that density, in VASP, 2 runs (168 to 169 atoms): 1,374 to 2,093 s each on 16 vCPUs (AMD EPYC).", "r²SCAN single point with half a core hole, and its absorption at that density, in VASP, 2 runs (168 to 169 atoms): 1,400 to 1,610 s each on 16 vCPUs (AMD EPYC, Intel Xeon).", "LAK single point with a core hole, and its absorption at that density, in VASP, 2 runs (168 to 169 atoms): 2,014 to 2,055 s each on 16 vCPUs (Intel Xeon).", "LAK ground state, with core levels and field gradients, in VASP, 2 runs (168 to 169 atoms): 949 to 956 s each on 16 vCPUs (AMD EPYC)."]}